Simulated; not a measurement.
{"formula": "TlScIn2F6", "space_group": "R-3", "property": "orbital make-up of the electronic states", "method": {"name": "r²SCAN, with Löwdin's projections of the states", "program": "our DFT code", "known_error": "In our tests on 61 crystals, our DFT code and VASP agreed within 0.05 eV on a centre and 1 point on a share nine times in ten, but another choice of orbitals often changes a share by 10 to 60% of itself, and typically moves a centre by 0.1 eV, or by 0.3 for an early metal's d and 0.7 for a metal's p."}, "notes": ["Our DFT code projects the states on free atoms' orbitals, made orthogonal by Löwdin's method, and our own script averages over energy, so counts and shares are approximate.", "A shell's centre is the mean energy of the middle 80% of its filled states, over all its element's atoms, and its marks are the means around their 10% and 90% points. Its count includes its share of the bonds, so a formally empty shell has one too.", "What a shell has below the lowest energy that is counted, as in the 2s bands of N, O and F, is left out, so its count can be short.", "Energies are from the valence-band top, and states are counted down to −12 eV, or −17 for Tl 6s and In 5s. A shell may have gaps between its marks, so its centre is a mean and needn't be a level. Weight in a distant band can pull a mark far out, and the centre too.", "The shares of the highest filled and the lowest empty state are means over any states that are degenerate with them. Those within 0.3 eV can differ, since a flatter band nearby can outweigh that state.", "The rest of the states lies in shells that aren't named, such as most elements' outer s, or in no orbital, as between the atoms. Most metals' empty p shells aren't projected on, so their neighbours' counts and shares take in part of that weight.", "The d shell of Sc is wide enough to take in part of the neighbours' states, so its weight in the filled states can be too high.", "These states are calculated without spin–orbit coupling, which would split In 5p and Tl 6p.", "The remaining notes are on the crystal's structure and ground state.", "The gap of a halide in r²SCAN is typically 25 to 35% too narrow, by our tests.", "With spin–orbit coupling a gap in r²SCAN is usually too narrow, so it needn't be nearer the real one than the gap without."], "values": {"filled_shells": {"Tl 6s": {"electrons_per_atom": 1.8, "centre_eV": -3.42, "lower_mark_eV": -5.8, "upper_mark_eV": -1.0}, "Tl 6p": {"electrons_per_atom": 0.6, "centre_eV": -2.93, "lower_mark_eV": -5.3, "upper_mark_eV": -0.6}, "Sc 3d": {"electrons_per_atom": 1.0, "centre_eV": -4.99, "lower_mark_eV": -5.8, "upper_mark_eV": -3.8}, "In 5s": {"electrons_per_atom": 1.7, "centre_eV": -1.57, "lower_mark_eV": -5.7, "upper_mark_eV": -0.2}, "In 5p": {"electrons_per_atom": 0.5, "centre_eV": -3.74, "lower_mark_eV": -5.6, "upper_mark_eV": -0.6}, "F 2p": {"electrons_per_atom": 5.6, "centre_eV": -4.26, "lower_mark_eV": -5.4, "upper_mark_eV": -3.3}}, "shares_within_0.3_eV_of_the_valence_band_top_percent": {"In 5s": 65, "F 2p": 18, "Tl 6s": 8, "In 5p": 6, "Tl 6p": 1, "Sc 3d": 1, "the rest": 1}, "shares_within_0.3_eV_of_the_conduction_band_bottom_percent": {"In 5p": 49, "Tl 6p": 29, "F 2p": 5, "In 5s": 4, "Sc 3d": 2, "the rest": 10}, "shares_of_the_highest_filled_state_percent": {"In 5s": 66, "F 2p": 18, "Tl 6s": 8, "In 5p": 7}, "shares_of_the_lowest_empty_state_percent": {"In 5p": 50, "Tl 6p": 30, "F 2p": 4, "In 5s": 2, "Sc 3d": 2, "the rest": 12}}, "structure": {"cell": {"a": 6.881, "c": 13.692}, "sites": [["Tl", "3a", 0, 0, 0], ["Sc", "3b", 0, 0, 0.5], ["In", "6c", 0, 0, 0.2621], ["F", "18f", 0.0222, 0.2364, 0.5946]], "relaxed_in": "r²SCAN", "starting_structure": "a calculated one from the Alexandria database"}, "ground_state": {"method": "r²SCAN", "program": "our DFT code", "energy_above_hull_meV_per_atom": 76, "magnetic_order": "none"}, "run_times": {"this_property": ["Our DFT code, r²SCAN single point with density of states (10 atoms, 5×5×5 k-mesh, 10×10×10 k-mesh for the density of states): 7 s on 16 vCPUs (AMD EPYC)."]}}